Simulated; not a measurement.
{"material": "amorphous NbScO₄ on GaN", "family": "amorphous insulators on GaN and silicon carbide", "design": {"channel": "GaN", "host": "Sc", "guest": "Nb", "share": 0.5, "nitrogen": 0}, "what": "one periodic stack of amorphous NbScO₄ and GaN(0001), with two interfaces", "formula": "Ga120Nb18Sc18H18N120O81", "method": "Quenched from the melt with the learned potential PET-MAD, and partly relaxed in r²SCAN with the channel's inner planes held. The barriers use this stack's line-up, HSE06 edges for the channel, and dielectric-dependent PBE0 edges for the vibrating glass. The channel is two mirrored halves, whose backs are capped with hydrogen and face each other across a gap.", "check_against_measurements": {"summary": "Barriers for holes were compared with 18 photoemission values from three groups, mostly of simple oxides on GaN. A change of insulator within one group's values was 0.63 eV off, against 1.03 eV for predicting no change, but among the metal oxides alone it was hardly better than predicting no change. Barriers for electrons failed the same check (1.6 eV off, no better than no change), and oxynitrides, the interface's own dipole and the other properties are unchecked.", "properties": {"barrier for holes": {"bar": "missed, with an error in a change of 0.63 eV, where 0.5 was allowed and predicting no change gives 1.03", "least_change_taken_as_resolved": "0.65 eV"}}, "failed": {"barrier for electrons": "an error in a change of 1.63 eV, against a bar of 0.50 and 1.60 for predicting no change"}}, "known_limit": "Against 12 measured cases on GaN and SiC, ten of this method's conduction edges were within about 0.8 eV, as often high as low. MgO's was about 3 eV too low, and that of an oxide of Al and Ti 1.5 eV too high. So a change in the barrier for electrons between insulators was no better than predicting none.", "caveats": ["By our own rule, a cell is partly crystallised if its cations' strongest Bragg peak is over half a perfect crystal's. Glassy ones have 0.15 to 0.4 of it, and some lie between.", "The hybrid's gaps of these glasses can miss those of real films by about 2 eV either way. Silica's is 9.9 eV against a measured 8.9 (Afanas'ev and Stesmans, 2000), and MgO's barriers on GaN are 2.3 eV for holes and 0.1 for electrons, against a measured 1.2 and 2.8 (Supardan and colleagues, 2019)."], "quench_ps": 13.8, "partly_crystallised": false, "strongest_bragg_peak_of_the_cations": 0.277, "barriers_ev": {"electrons": 0.853, "holes": 1.526}, "r2scan_gap_at_one_k_point_ev": 2.306, "largest_force_left_ev_angstrom": 0.071, "structure_from_learned_potential": {"lattice_angstrom": [[9.567, 5.524, 0.0], [-9.567, 5.524, 0.0], [0.0, 0.0, 48.676]], "sites_fractional": [["Ga", 0.0012, 0.5077, 0.577], ["Ga", 0.1682, 0.8366, 0.5764], ["Ga", 0.0052, 0.007, 0.5764], ["Ga", 0.1717, 0.3391, 0.5752], ["Ga", 0.3355, 0.6746, 0.5761], ["Ga", 0.3385, 0.1731, 0.5778], ["Ga", 0.5019, 0.5058, 0.5758], ["Ga", 0.6655, 0.8369, 0.5738], ["Ga", 0.5028, 0.0029, 0.5772], ["Ga", 0.6663, 0.3355, 0.5765], ["Ga", 0.8357, 0.6708, 0.5756], ["Ga", 0.8366, 0.1677, 0.5772], ["N", 0.1665, 0.6703, 0.5627], ["N", 0.3361, 0.004, 0.564], ["N", 0.1734, 0.1732, 0.5627], ["N", 0.3358, 0.5076, 0.5634], ["N", 0.5005, 0.8388, 0.5619], ["N", 0.5012, 0.3384, 0.5632], ["N", 0.6701, 0.6709, 0.5623], ["N", 0.837, 0.0034, 0.5629], ["N", 0.6708, 0.1691, 0.564], ["N", 0.8323, 0.5021, 0.5635], ["N", 0.002, 0.8378, 0.5634], ["N", 0.0007, 0.3386, 0.5644], ["Ga", 0.1666, 0.6672, 0.523], ["Ga", 0.3339, 0.0007, 0.5237], ["Ga", 0.1682, 0.1674, 0.5231], ["Ga", 0.334, 0.5015, 0.5231], ["Ga", 0.4996, 0.8343, 0.5226], ["Ga", 0.4997, 0.3336, 0.5233], ["Ga", 0.6672, 0.6669, 0.5227], ["Ga", 0.8343, 0.0007, 0.523], ["Ga", 0.6672, 0.1666, 0.5236], ["Ga", 0.8331, 0.5, 0.5233], ["Ga", 0.0004, 0.8342, 0.5232], ["Ga", 0.9996, 0.3341, 0.5236], ["N", 0.0, 0.5, 0.5099], ["N", 0.1667, 0.8333, 0.5099], ["N", 0.0, 0.0, 0.5099], ["N", 0.1667, 0.3333, 0.5099], ["N", 0.3333, 0.6667, 0.5099], ["N", 0.3333, 0.1667, 0.5099], ["N", 0.5, 0.5, 0.5099], ["N", 0.6667, 0.8333, 0.5099], ["N", 0.5, 0.0, 0.5099], ["N", 0.6667, 0.3333, 0.5099], ["N", 0.8333, 0.6667, 0.5099], ["N", 0.8333, 0.1667, 0.5099], ["Ga", 0.0, 0.5, 0.4697], ["Ga", 0.1667, 0.8333, 0.4697], ["Ga", 0.0, 0.0, 0.4697], ["Ga", 0.1667, 0.3333, 0.4697], ["Ga", 0.3333, 0.6667, 0.4697], ["Ga", 0.3333, 0.1667, 0.4697], ["Ga", 0.5, 0.5, 0.4697], ["Ga", 0.6667, 0.8333, 0.4697], ["Ga", 0.5, 0.0, 0.4697], ["Ga", 0.6667, 0.3333, 0.4697], ["Ga", 0.8333, 0.6667, 0.4697], ["Ga", 0.8333, 0.1667, 0.4697], ["N", 0.1667, 0.6667, 0.4565], ["N", 0.3333, 1.0, 0.4565], ["N", 0.1667, 0.1667, 0.4565], ["N", 0.3333, 0.5, 0.4565], ["N", 0.5, 0.8333, 0.4565], ["N", 0.5, 0.3333, 0.4565], ["N", 0.6667, 0.6667, 0.4565], ["N", 0.8333, 1.0, 0.4565], ["N", 0.6667, 0.1667, 0.4565], ["N", 0.8333, 0.5, 0.4565], ["N", 0.0, 0.8333, 0.4565], ["N", 1.0, 0.3333, 0.4565], ["Ga", 0.1667, 0.6667, 0.4163], ["Ga", 0.3333, 1.0, 0.4163], ["Ga", 0.1667, 0.1667, 0.4163], ["Ga", 0.3333, 0.5, 0.4163], ["Ga", 0.5, 0.8333, 0.4163], ["Ga", 0.5, 0.3333, 0.4163], ["Ga", 0.6667, 0.6667, 0.4163], ["Ga", 0.8333, 1.0, 0.4163], ["Ga", 0.6667, 0.1667, 0.4163], ["Ga", 0.8333, 0.5, 0.4163], ["Ga", 0.0, 0.8333, 0.4163], ["Ga", 1.0, 0.3333, 0.4163], ["N", 0.0, 0.5, 0.4032], ["N", 0.1667, 0.8333, 0.4032], ["N", 0.0, 0.0, 0.4032], ["N", 0.1667, 0.3333, 0.4032], ["N", 0.3333, 0.6667, 0.4032], ["N", 0.3333, 0.1667, 0.4032], ["N", 0.5, 0.5, 0.4032], ["N", 0.6667, 0.8333, 0.4032], ["N", 0.5, 0.0, 0.4032], ["N", 0.6667, 0.3333, 0.4032], ["N", 0.8333, 0.6667, 0.4032], ["N", 0.8333, 0.1667, 0.4032], ["Ga", 0.0, 0.5, 0.363], ["Ga", 0.1667, 0.8333, 0.363], ["Ga", 0.0, 0.0, 0.363], ["Ga", 0.1667, 0.3333, 0.363], ["Ga", 0.3333, 0.6667, 0.363], ["Ga", 0.3333, 0.1667, 0.363], ["Ga", 0.5, 0.5, 0.363], ["Ga", 0.6667, 0.8333, 0.363], ["Ga", 0.5, 0.0, 0.363], ["Ga", 0.6667, 0.3333, 0.363], ["Ga", 0.8333, 0.6667, 0.363], ["Ga", 0.8333, 0.1667, 0.363], ["N", 0.1667, 0.6667, 0.3498], ["N", 0.3333, 1.0, 0.3498], ["N", 0.1667, 0.1667, 0.3498], ["N", 0.3333, 0.5, 0.3498], ["N", 0.5, 0.8333, 0.3498], ["N", 0.5, 0.3333, 0.3498], ["N", 0.6667, 0.6667, 0.3498], ["N", 0.8333, 1.0, 0.3498], ["N", 0.6667, 0.1667, 0.3498], ["N", 0.8333, 0.5, 0.3498], ["N", 0.0, 0.8333, 0.3498], ["N", 1.0, 0.3333, 0.3498], ["H", 0.3333, 1.0, 0.3289], ["H", 0.1667, 0.1667, 0.3289], ["H", 0.3333, 0.5, 0.3289], ["H", 0.5, 0.8333, 0.3289], ["H", 0.6667, 0.6667, 0.3289], ["H", 0.6667, 0.1667, 0.3289], ["H", 0.8333, 0.5, 0.3289], ["H", 0.0, 0.8333, 0.3289], ["H", 1.0, 0.3333, 0.3289], ["Ga", 0.9973, 0.4916, 0.0014], ["Ga", 0.1618, 0.8274, 0.9983], ["Ga", 0.0022, 0.9972, 0.9992], ["Ga", 0.164, 0.3293, 0.9982], ["Ga", 0.3357, 0.6667, 0.9991], ["Ga", 0.3321, 0.167, 0.0034], ["Ga", 0.499, 0.5023, 0.0003], ["Ga", 0.6715, 0.8345, 0.0031], ["Ga", 0.4989, 0.9997, 0.0011], ["Ga", 0.665, 0.3327, 0.0005], ["Ga", 0.8297, 0.6612, 0.9987], ["Ga", 0.8355, 0.1634, 0.0013], ["N", 0.1674, 0.6638, 0.0119], ["N", 0.3278, 0.994, 0.0133], ["N", 0.1643, 0.1646, 0.0137], ["N", 0.3302, 0.4981, 0.0123], ["N", 0.5008, 0.8335, 0.0133], ["N", 0.5013, 0.3368, 0.0139], ["N", 0.6681, 0.6653, 0.0138], ["N", 0.8381, 0.999, 0.014], ["N", 0.6672, 0.1663, 0.0133], ["N", 0.8319, 0.4979, 0.0135], ["N", 0.9964, 0.8279, 0.0124], ["N", 0.0009, 0.3296, 0.0143], ["Ga", 0.1671, 0.6668, 0.0527], ["Ga", 0.332, 0.9983, 0.0534], ["Ga", 0.1655, 0.1667, 0.0534], ["Ga", 0.3323, 0.4993, 0.0527], ["Ga", 0.4996, 0.8331, 0.0535], ["Ga", 0.501, 0.3346, 0.0538], ["Ga", 0.6675, 0.6659, 0.0536], ["Ga", 0.8349, 0.0004, 0.0538], ["Ga", 0.6672, 0.1671, 0.0534], ["Ga", 0.8331, 0.5002, 0.0533], ["Ga", 0.9994, 0.8327, 0.0527], ["Ga", 0.0007, 0.3329, 0.0536], ["N", 0.0, 0.5, 0.0665], ["N", 0.1667, 0.8333, 0.0665], ["N", 0.0, 0.0, 0.0665], ["N", 0.1667, 0.3333, 0.0665], ["N", 0.3333, 0.6667, 0.0665], ["N", 0.3333, 0.1667, 0.0665], ["N", 0.5, 0.5, 0.0665], ["N", 0.6667, 0.8333, 0.0665], ["N", 0.5, 0.0, 0.0665], ["N", 0.6667, 0.3333, 0.0665], ["N", 0.8333, 0.6667, 0.0665], ["N", 0.8333, 0.1667, 0.0665], ["Ga", 0.0, 0.5, 0.1067], ["Ga", 0.1667, 0.8333, 0.1067], ["Ga", 0.0, 0.0, 0.1067], ["Ga", 0.1667, 0.3333, 0.1067], ["Ga", 0.3333, 0.6667, 0.1067], ["Ga", 0.3333, 0.1667, 0.1067], ["Ga", 0.5, 0.5, 0.1067], ["Ga", 0.6667, 0.8333, 0.1067], ["Ga", 0.5, 0.0, 0.1067], ["Ga", 0.6667, 0.3333, 0.1067], ["Ga", 0.8333, 0.6667, 0.1067], ["Ga", 0.8333, 0.1667, 0.1067], ["N", 0.1667, 0.6667, 0.1199], ["N", 0.3333, 1.0, 0.1199], ["N", 0.1667, 0.1667, 0.1199], ["N", 0.3333, 0.5, 0.1199], ["N", 0.5, 0.8333, 0.1199], ["N", 0.5, 0.3333, 0.1199], ["N", 0.6667, 0.6667, 0.1199], ["N", 0.8333, 1.0, 0.1199], ["N", 0.6667, 0.1667, 0.1199], ["N", 0.8333, 0.5, 0.1199], ["N", 0.0, 0.8333, 0.1199], ["N", 1.0, 0.3333, 0.1199], ["Ga", 0.1667, 0.6667, 0.1601], ["Ga", 0.3333, 1.0, 0.1601], ["Ga", 0.1667, 0.1667, 0.1601], ["Ga", 0.3333, 0.5, 0.1601], ["Ga", 0.5, 0.8333, 0.1601], ["Ga", 0.5, 0.3333, 0.1601], ["Ga", 0.6667, 0.6667, 0.1601], ["Ga", 0.8333, 1.0, 0.1601], ["Ga", 0.6667, 0.1667, 0.1601], ["Ga", 0.8333, 0.5, 0.1601], ["Ga", 0.0, 0.8333, 0.1601], ["Ga", 1.0, 0.3333, 0.1601], ["N", 0.0, 0.5, 0.1732], ["N", 0.1667, 0.8333, 0.1732], ["N", 0.0, 0.0, 0.1732], ["N", 0.1667, 0.3333, 0.1732], ["N", 0.3333, 0.6667, 0.1732], ["N", 0.3333, 0.1667, 0.1732], ["N", 0.5, 0.5, 0.1732], ["N", 0.6667, 0.8333, 0.1732], ["N", 0.5, 0.0, 0.1732], ["N", 0.6667, 0.3333, 0.1732], ["N", 0.8333, 0.6667, 0.1732], ["N", 0.8333, 0.1667, 0.1732], ["Ga", 0.0, 0.5, 0.2134], ["Ga", 0.1667, 0.8333, 0.2134], ["Ga", 0.0, 0.0, 0.2134], ["Ga", 0.1667, 0.3333, 0.2134], ["Ga", 0.3333, 0.6667, 0.2134], ["Ga", 0.3333, 0.1667, 0.2134], ["Ga", 0.5, 0.5, 0.2134], ["Ga", 0.6667, 0.8333, 0.2134], ["Ga", 0.5, 0.0, 0.2134], ["Ga", 0.6667, 0.3333, 0.2134], ["Ga", 0.8333, 0.6667, 0.2134], ["Ga", 0.8333, 0.1667, 0.2134], ["N", 0.1667, 0.6667, 0.2266], ["N", 0.3333, 1.0, 0.2266], ["N", 0.1667, 0.1667, 0.2266], ["N", 0.3333, 0.5, 0.2266], ["N", 0.5, 0.8333, 0.2266], ["N", 0.5, 0.3333, 0.2266], ["N", 0.6667, 0.6667, 0.2266], ["N", 0.8333, 1.0, 0.2266], ["N", 0.6667, 0.1667, 0.2266], ["N", 0.8333, 0.5, 0.2266], ["N", 0.0, 0.8333, 0.2266], ["N", 1.0, 0.3333, 0.2266], ["H", 0.3333, 1.0, 0.2475], ["H", 0.1667, 0.1667, 0.2475], ["H", 0.3333, 0.5, 0.2475], ["H", 0.5, 0.8333, 0.2475], ["H", 0.6667, 0.6667, 0.2475], ["H", 0.6667, 0.1667, 0.2475], ["H", 0.8333, 0.5, 0.2475], ["H", 0.0, 0.8333, 0.2475], ["H", 1.0, 0.3333, 0.2475], ["Nb", 0.4637, 0.1472, 0.9428], ["Sc", 0.6809, 0.986, 0.6408], ["O", 0.6832, 0.833, 0.9649], ["Sc", 0.178, 0.0195, 0.6372], ["O", 0.7768, 0.8683, 0.6512], ["O", 0.8905, 0.2075, 0.9116], ["O", 0.7315, 0.6002, 0.7764], ["O", 0.8429, 0.154, 0.9638], ["O", 0.6633, 0.1634, 0.6572], ["O", 0.569, 0.9417, 0.7167], ["O", 0.997, 0.5524, 0.6136], ["O", 0.1939, 0.5186, 0.8088], ["O", 0.2912, 0.7924, 0.8342], ["O", 0.8692, 0.5556, 0.666], ["O", 0.2313, 0.9597, 0.8687], ["O", 0.8324, 0.682, 0.6148], ["Nb", 0.686, 0.0522, 0.8926], ["O", 0.5496, 0.3308, 0.6685], ["O", 0.4581, 0.2086, 0.8656], ["O", 0.8781, 0.2252, 0.7189], ["Nb", 0.4195, 0.5104, 0.8849], ["O", 0.7332, 0.61, 0.7193], ["O", 0.5097, 0.3169, 0.9172], ["Sc", 0.6303, 0.4962, 0.9394], ["Sc", 0.9739, 0.6155, 0.9422], ["O", 0.5603, 0.6182, 0.9134], ["O", 0.4968, 0.847, 0.6596], ["O", 0.6306, 0.1663, 0.9168], ["O", 0.4744, 0.4648, 0.8533], ["O", 0.0261, 0.5773, 0.8675], ["Sc", 0.5141, 0.8995, 0.7556], ["O", 0.0873, 0.3763, 0.8553], ["Sc", 0.9253, 0.9372, 0.6769], ["O", 0.3319, 0.7167, 0.6122], ["O", 0.511, 0.0043, 0.6156], ["Nb", 0.3564, 0.8413, 0.6402], ["O", 0.304, 0.0391, 0.92], ["O", 0.5154, 0.0831, 0.7639], ["O", 0.041, 0.0461, 0.6129], ["O", 0.6113, 0.3511, 0.8091], ["O", 0.7874, 0.3328, 0.7824], ["Nb", 0.0175, 0.6802, 0.6408], ["O", 0.3542, 0.169, 0.6158], ["O", 0.1245, 0.7987, 0.9605], ["O", 0.997, 0.6104, 0.7884], ["O", 0.6633, 0.0508, 0.8077], ["Sc", 0.2867, 0.1637, 0.8896], ["O", 0.4912, 0.0218, 0.9636], ["Nb", 0.3716, 0.9687, 0.8489], ["O", 0.8112, 0.068, 0.6787], ["Sc", 0.8371, 0.2777, 0.6805], ["O", 0.9385, 0.0598, 0.8308], ["O", 0.5189, 0.5425, 0.963], ["O", 0.167, 0.1579, 0.8561], ["O", 0.7549, 0.2362, 0.8692], ["Sc", 0.9108, 0.2859, 0.7582], ["O", 0.7499, 0.367, 0.7044], ["O", 0.99, 0.7473, 0.9091], ["Sc", 0.1014, 0.9274, 0.9331], ["Sc", 0.1137, 0.2732, 0.8221], ["Sc", 0.8353, 0.0256, 0.7946], ["O", 0.6506, 0.3249, 0.9615], ["O", 0.6416, 0.3136, 0.6137], ["Sc", 0.9469, 0.3616, 0.8826], ["O", 0.9664, 0.4623, 0.9643], ["O", 0.5883, 0.7519, 0.7538], ["O", 0.6413, 0.8249, 0.6112], ["O", 0.7524, 0.0497, 0.7571], ["O", 0.8525, 0.1441, 0.6158], ["O", 0.8148, 0.6246, 0.9601], ["O", 0.8757, 0.449, 0.9134], ["O", 0.8074, 0.9934, 0.8785], ["O", 0.1571, 0.8446, 0.6149], ["Nb", 0.798, 0.5125, 0.7992], ["O", 0.9829, 0.2185, 0.7878], ["Nb", 0.7084, 0.4922, 0.6884], ["O", 0.1429, 0.3043, 0.9614], ["O", 0.5904, 0.892, 0.9172], ["Nb", 0.9074, 0.6517, 0.8749], ["Nb", 0.1606, 0.6026, 0.779], ["O", 0.4251, 0.0933, 0.8173], ["Sc", 0.6356, 0.3133, 0.8866], ["O", 0.3547, 0.0158, 0.6547], ["Nb", 0.9833, 0.012, 0.8656], ["Nb", 0.6761, 0.6847, 0.6311], ["Sc", 0.8128, 0.2921, 0.9426], ["Nb", 0.7443, 0.7417, 0.7498], ["O", 0.2872, 0.3477, 0.8997], ["O", 0.8311, 0.894, 0.7172], ["O", 0.5258, 0.9809, 0.8697], ["Sc", 0.0033, 0.1557, 0.941], ["O", 0.09, 0.1206, 0.6623], ["O", 0.3179, 0.7622, 0.7665], ["O", 0.9363, 0.8269, 0.86], ["O", 0.2842, 0.2972, 0.8079], ["O", 0.007, 0.3332, 0.6585], ["O", 0.0152, 0.9967, 0.961], ["Nb", 0.0321, 0.2142, 0.6355], ["Sc", 0.4244, 0.2929, 0.8287], ["O", 0.3559, 0.1841, 0.9662], ["O", 0.341, 0.618, 0.8763], ["Nb", 0.7588, 0.022, 0.7171], ["O", 0.1696, 0.3415, 0.6133], ["O", 0.8339, 0.5821, 0.8338], ["Sc", 0.198, 0.5888, 0.8481], ["O", 0.0627, 0.0523, 0.9047], ["O", 0.3772, 0.694, 0.9607], ["O", 0.0225, 0.8458, 0.6598], ["O", 0.5243, 0.539, 0.6129], ["O", 0.1779, 0.709, 0.6585], ["Nb", 0.6011, 0.1669, 0.7953], ["O", 0.8624, 0.8808, 0.7735], ["Nb", 0.5236, 0.1982, 0.6413], ["O", 0.6453, 0.6045, 0.6655], ["O", 0.7276, 0.531, 0.8858], ["O", 0.0881, 0.471, 0.7524], ["Nb", 0.5384, 0.7373, 0.9419]]}, "structure_after_r2scan": {"lattice_angstrom": [[9.567, 5.524, 0.0], [-9.567, 5.524, 0.0], [0.0, 0.0, 48.676]], "sites_fractional": [["Ga", 0.9999, 0.5053, 0.5767], ["Ga", 0.1669, 0.8344, 0.5765], ["Ga", 0.0039, 0.0048, 0.576], ["Ga", 0.1703, 0.337, 0.5753], ["Ga", 0.3341, 0.6729, 0.5759], ["Ga", 0.3366, 0.1707, 0.5777], ["Ga", 0.5012, 0.5034, 0.5757], ["Ga", 0.6639, 0.8343, 0.5739], ["Ga", 0.5009, 0.0007, 0.5771], ["Ga", 0.6648, 0.3333, 0.5763], ["Ga", 0.8349, 0.669, 0.5754], ["Ga", 0.8349, 0.1652, 0.5772], ["N", 0.1653, 0.6686, 0.5627], ["N", 0.3346, 0.0021, 0.5639], ["N", 0.1721, 0.1716, 0.5627], ["N", 0.3349, 0.5057, 0.5635], ["N", 0.4992, 0.8371, 0.5619], ["N", 0.4999, 0.336, 0.5631], ["N", 0.6693, 0.6691, 0.5622], ["N", 0.8352, 0.0011, 0.5629], ["N", 0.6694, 0.1671, 0.564], ["N", 0.831, 0.5001, 0.5634], ["N", 0.0014, 0.8359, 0.5633], ["N", 0.9996, 0.3363, 0.5644], ["Ga", 0.1664, 0.6671, 0.523], ["Ga", 0.3336, 0.0003, 0.5237], ["Ga", 0.1681, 0.1673, 0.5231], ["Ga", 0.3337, 0.5011, 0.5232], ["Ga", 0.4995, 0.8342, 0.5226], ["Ga", 0.4995, 0.3332, 0.5233], ["Ga", 0.6672, 0.6669, 0.5226], ["Ga", 0.834, 0.0004, 0.523], ["Ga", 0.667, 0.1662, 0.5236], ["Ga", 0.8328, 0.4998, 0.5232], ["Ga", 0.0004, 0.8339, 0.5232], ["Ga", 0.9995, 0.3337, 0.5236], ["N", 0.0, 0.5, 0.5099], ["N", 0.1667, 0.8333, 0.5099], ["N", 0.0, 0.0, 0.5099], ["N", 0.1667, 0.3333, 0.5099], ["N", 0.3333, 0.6667, 0.5099], ["N", 0.3333, 0.1667, 0.5099], ["N", 0.5, 0.5, 0.5099], ["N", 0.6667, 0.8333, 0.5099], ["N", 0.5, 0.0, 0.5099], ["N", 0.6667, 0.3333, 0.5099], ["N", 0.8333, 0.6667, 0.5099], ["N", 0.8333, 0.1667, 0.5099], ["Ga", 0.0, 0.5, 0.4697], ["Ga", 0.1667, 0.8333, 0.4697], ["Ga", 0.0, 0.0, 0.4697], ["Ga", 0.1667, 0.3333, 0.4697], ["Ga", 0.3333, 0.6667, 0.4697], ["Ga", 0.3333, 0.1667, 0.4697], ["Ga", 0.5, 0.5, 0.4697], ["Ga", 0.6667, 0.8333, 0.4697], ["Ga", 0.5, 0.0, 0.4697], ["Ga", 0.6667, 0.3333, 0.4697], ["Ga", 0.8333, 0.6667, 0.4697], ["Ga", 0.8333, 0.1667, 0.4697], ["N", 0.1667, 0.6667, 0.4565], ["N", 0.3333, 1.0, 0.4565], ["N", 0.1667, 0.1667, 0.4565], ["N", 0.3333, 0.5, 0.4565], ["N", 0.5, 0.8333, 0.4565], ["N", 0.5, 0.3333, 0.4565], ["N", 0.6667, 0.6667, 0.4565], ["N", 0.8333, 1.0, 0.4565], ["N", 0.6667, 0.1667, 0.4565], ["N", 0.8333, 0.5, 0.4565], ["N", 0.0, 0.8333, 0.4565], ["N", 1.0, 0.3333, 0.4565], ["Ga", 0.1667, 0.6667, 0.4163], ["Ga", 0.3333, 1.0, 0.4163], ["Ga", 0.1667, 0.1667, 0.4163], ["Ga", 0.3333, 0.5, 0.4163], ["Ga", 0.5, 0.8333, 0.4163], ["Ga", 0.5, 0.3333, 0.4163], ["Ga", 0.6667, 0.6667, 0.4163], ["Ga", 0.8333, 1.0, 0.4163], ["Ga", 0.6667, 0.1667, 0.4163], ["Ga", 0.8333, 0.5, 0.4163], ["Ga", 0.0, 0.8333, 0.4163], ["Ga", 1.0, 0.3333, 0.4163], ["N", 0.0, 0.5, 0.4032], ["N", 0.1667, 0.8333, 0.4032], ["N", 0.0, 0.0, 0.4032], ["N", 0.1667, 0.3333, 0.4032], ["N", 0.3333, 0.6667, 0.4032], ["N", 0.3333, 0.1667, 0.4032], ["N", 0.5, 0.5, 0.4032], ["N", 0.6667, 0.8333, 0.4032], ["N", 0.5, 0.0, 0.4032], ["N", 0.6667, 0.3333, 0.4032], ["N", 0.8333, 0.6667, 0.4032], ["N", 0.8333, 0.1667, 0.4032], ["Ga", 0.0, 0.5, 0.363], ["Ga", 0.1667, 0.8333, 0.363], ["Ga", 0.0, 0.0, 0.363], ["Ga", 0.1667, 0.3333, 0.363], ["Ga", 0.3333, 0.6667, 0.363], ["Ga", 0.3333, 0.1667, 0.363], ["Ga", 0.5, 0.5, 0.363], ["Ga", 0.6667, 0.8333, 0.363], ["Ga", 0.5, 0.0, 0.363], ["Ga", 0.6667, 0.3333, 0.363], ["Ga", 0.8333, 0.6667, 0.363], ["Ga", 0.8333, 0.1667, 0.363], ["N", 0.1667, 0.6667, 0.3498], ["N", 0.3333, 1.0, 0.3498], ["N", 0.1667, 0.1667, 0.3498], ["N", 0.3333, 0.5, 0.3498], ["N", 0.5, 0.8333, 0.3498], ["N", 0.5, 0.3333, 0.3498], ["N", 0.6667, 0.6667, 0.3498], ["N", 0.8333, 1.0, 0.3498], ["N", 0.6667, 0.1667, 0.3498], ["N", 0.8333, 0.5, 0.3498], ["N", 0.0, 0.8333, 0.3498], ["N", 1.0, 0.3333, 0.3498], ["H", 0.3333, 1.0, 0.3289], ["H", 0.1667, 0.1667, 0.3289], ["H", 0.3333, 0.5, 0.3289], ["H", 0.5, 0.8333, 0.3289], ["H", 0.6667, 0.6667, 0.3289], ["H", 0.6667, 0.1667, 0.3289], ["H", 0.8333, 0.5, 0.3289], ["H", 0.0, 0.8333, 0.3289], ["H", 1.0, 0.3333, 0.3289], ["Ga", 0.9967, 0.4905, 0.0012], ["Ga", 0.1609, 0.8265, 0.9982], ["Ga", 0.0017, 0.9967, 0.9991], ["Ga", 0.1638, 0.3286, 0.9979], ["Ga", 0.3356, 0.6663, 0.9992], ["Ga", 0.3318, 0.1663, 0.0032], ["Ga", 0.4987, 0.5018, 0.0006], ["Ga", 0.671, 0.8335, 0.0032], ["Ga", 0.4984, 0.9992, 0.001], ["Ga", 0.6647, 0.3318, 0.0005], ["Ga", 0.8292, 0.6602, 0.9987], ["Ga", 0.8356, 0.1628, 0.0012], ["N", 0.1669, 0.6631, 0.0118], ["N", 0.3273, 0.9933, 0.0132], ["N", 0.1642, 0.1641, 0.0136], ["N", 0.3299, 0.4978, 0.0123], ["N", 0.5009, 0.8333, 0.0133], ["N", 0.501, 0.3359, 0.0138], ["N", 0.6681, 0.6646, 0.014], ["N", 0.8377, 0.9983, 0.014], ["N", 0.6671, 0.1656, 0.0132], ["N", 0.8317, 0.4972, 0.0135], ["N", 0.996, 0.8274, 0.0122], ["N", 0.0009, 0.3292, 0.0142], ["Ga", 0.167, 0.6666, 0.0526], ["Ga", 0.3318, 0.9983, 0.0533], ["Ga", 0.1654, 0.1667, 0.0533], ["Ga", 0.3321, 0.4991, 0.0528], ["Ga", 0.4996, 0.8332, 0.0535], ["Ga", 0.5009, 0.3345, 0.0537], ["Ga", 0.6676, 0.6659, 0.0537], ["Ga", 0.835, 0.0004, 0.0537], ["Ga", 0.6672, 0.167, 0.0534], ["Ga", 0.833, 0.5001, 0.0533], ["Ga", 0.9992, 0.8325, 0.0526], ["Ga", 0.0008, 0.3329, 0.0535], ["N", 0.0, 0.5, 0.0665], ["N", 0.1667, 0.8333, 0.0665], ["N", 0.0, 0.0, 0.0665], ["N", 0.1667, 0.3333, 0.0665], ["N", 0.3333, 0.6667, 0.0665], ["N", 0.3333, 0.1667, 0.0665], ["N", 0.5, 0.5, 0.0665], ["N", 0.6667, 0.8333, 0.0665], ["N", 0.5, 0.0, 0.0665], ["N", 0.6667, 0.3333, 0.0665], ["N", 0.8333, 0.6667, 0.0665], ["N", 0.8333, 0.1667, 0.0665], ["Ga", 0.0, 0.5, 0.1067], ["Ga", 0.1667, 0.8333, 0.1067], ["Ga", 0.0, 0.0, 0.1067], ["Ga", 0.1667, 0.3333, 0.1067], ["Ga", 0.3333, 0.6667, 0.1067], ["Ga", 0.3333, 0.1667, 0.1067], ["Ga", 0.5, 0.5, 0.1067], ["Ga", 0.6667, 0.8333, 0.1067], ["Ga", 0.5, 0.0, 0.1067], ["Ga", 0.6667, 0.3333, 0.1067], ["Ga", 0.8333, 0.6667, 0.1067], ["Ga", 0.8333, 0.1667, 0.1067], ["N", 0.1667, 0.6667, 0.1199], ["N", 0.3333, 1.0, 0.1199], ["N", 0.1667, 0.1667, 0.1199], ["N", 0.3333, 0.5, 0.1199], ["N", 0.5, 0.8333, 0.1199], ["N", 0.5, 0.3333, 0.1199], ["N", 0.6667, 0.6667, 0.1199], ["N", 0.8333, 1.0, 0.1199], ["N", 0.6667, 0.1667, 0.1199], ["N", 0.8333, 0.5, 0.1199], ["N", 0.0, 0.8333, 0.1199], ["N", 1.0, 0.3333, 0.1199], ["Ga", 0.1667, 0.6667, 0.1601], ["Ga", 0.3333, 1.0, 0.1601], ["Ga", 0.1667, 0.1667, 0.1601], ["Ga", 0.3333, 0.5, 0.1601], ["Ga", 0.5, 0.8333, 0.1601], ["Ga", 0.5, 0.3333, 0.1601], ["Ga", 0.6667, 0.6667, 0.1601], ["Ga", 0.8333, 1.0, 0.1601], ["Ga", 0.6667, 0.1667, 0.1601], ["Ga", 0.8333, 0.5, 0.1601], ["Ga", 0.0, 0.8333, 0.1601], ["Ga", 1.0, 0.3333, 0.1601], ["N", 0.0, 0.5, 0.1732], ["N", 0.1667, 0.8333, 0.1732], ["N", 0.0, 0.0, 0.1732], ["N", 0.1667, 0.3333, 0.1732], ["N", 0.3333, 0.6667, 0.1732], ["N", 0.3333, 0.1667, 0.1732], ["N", 0.5, 0.5, 0.1732], ["N", 0.6667, 0.8333, 0.1732], ["N", 0.5, 0.0, 0.1732], ["N", 0.6667, 0.3333, 0.1732], ["N", 0.8333, 0.6667, 0.1732], ["N", 0.8333, 0.1667, 0.1732], ["Ga", 0.0, 0.5, 0.2134], ["Ga", 0.1667, 0.8333, 0.2134], ["Ga", 0.0, 0.0, 0.2134], ["Ga", 0.1667, 0.3333, 0.2134], ["Ga", 0.3333, 0.6667, 0.2134], ["Ga", 0.3333, 0.1667, 0.2134], ["Ga", 0.5, 0.5, 0.2134], ["Ga", 0.6667, 0.8333, 0.2134], ["Ga", 0.5, 0.0, 0.2134], ["Ga", 0.6667, 0.3333, 0.2134], ["Ga", 0.8333, 0.6667, 0.2134], ["Ga", 0.8333, 0.1667, 0.2134], ["N", 0.1667, 0.6667, 0.2266], ["N", 0.3333, 1.0, 0.2266], ["N", 0.1667, 0.1667, 0.2266], ["N", 0.3333, 0.5, 0.2266], ["N", 0.5, 0.8333, 0.2266], ["N", 0.5, 0.3333, 0.2266], ["N", 0.6667, 0.6667, 0.2266], ["N", 0.8333, 1.0, 0.2266], ["N", 0.6667, 0.1667, 0.2266], ["N", 0.8333, 0.5, 0.2266], ["N", 0.0, 0.8333, 0.2266], ["N", 1.0, 0.3333, 0.2266], ["H", 0.3333, 1.0, 0.2475], ["H", 0.1667, 0.1667, 0.2475], ["H", 0.3333, 0.5, 0.2475], ["H", 0.5, 0.8333, 0.2475], ["H", 0.6667, 0.6667, 0.2475], ["H", 0.6667, 0.1667, 0.2475], ["H", 0.8333, 0.5, 0.2475], ["H", 0.0, 0.8333, 0.2475], ["H", 1.0, 0.3333, 0.2475], ["Nb", 0.4614, 0.1449, 0.9426], ["Sc", 0.6755, 0.9799, 0.6407], ["O", 0.6828, 0.8279, 0.965], ["Sc", 0.1731, 0.0135, 0.6371], ["O", 0.7773, 0.8659, 0.6505], ["O", 0.8887, 0.2058, 0.912], ["O", 0.7404, 0.5898, 0.7765], ["O", 0.843, 0.1526, 0.9638], ["O", 0.6589, 0.1581, 0.6568], ["O", 0.5657, 0.927, 0.7191], ["O", 0.995, 0.547, 0.6134], ["O", 0.1989, 0.5077, 0.809], ["O", 0.2871, 0.7845, 0.8349], ["O", 0.8628, 0.5438, 0.6652], ["O", 0.225, 0.9527, 0.8683], ["O", 0.8332, 0.6799, 0.6145], ["Nb", 0.6831, 0.0471, 0.8928], ["O", 0.5426, 0.3239, 0.668], ["O", 0.4549, 0.1973, 0.8656], ["O", 0.8753, 0.218, 0.7185], ["Nb", 0.4215, 0.5044, 0.8849], ["O", 0.7271, 0.6009, 0.7192], ["O", 0.5089, 0.3148, 0.9168], ["Sc", 0.6289, 0.4923, 0.9397], ["Sc", 0.9719, 0.6122, 0.942], ["O", 0.5595, 0.614, 0.9138], ["O", 0.4917, 0.8425, 0.6595], ["O", 0.6269, 0.1614, 0.9167], ["O", 0.4753, 0.4548, 0.8536], ["O", 0.0298, 0.5734, 0.8689], ["Sc", 0.524, 0.8938, 0.759], ["O", 0.0797, 0.3667, 0.8546], ["Sc", 0.9219, 0.9282, 0.6769], ["O", 0.329, 0.7126, 0.6121], ["O", 0.5063, 0.0003, 0.6155], ["Nb", 0.3494, 0.8348, 0.6402], ["O", 0.3014, 0.0362, 0.92], ["O", 0.5217, 0.0822, 0.7636], ["O", 0.0363, 0.0389, 0.6127], ["O", 0.6168, 0.341, 0.8098], ["O", 0.7928, 0.3184, 0.7836], ["Nb", 0.0115, 0.6712, 0.6408], ["O", 0.3494, 0.1632, 0.6156], ["O", 0.1213, 0.7954, 0.9605], ["O", 0.0027, 0.5959, 0.7885], ["O", 0.6514, 0.0214, 0.8044], ["Sc", 0.2836, 0.1587, 0.8891], ["O", 0.4887, 0.0205, 0.9636], ["Nb", 0.3676, 0.961, 0.8493], ["O", 0.801, 0.0589, 0.6785], ["Sc", 0.8323, 0.2701, 0.6806], ["O", 0.936, 0.0479, 0.8302], ["O", 0.5175, 0.5396, 0.9632], ["O", 0.1635, 0.1535, 0.8561], ["O", 0.7516, 0.2311, 0.869], ["Sc", 0.917, 0.2768, 0.7579], ["O", 0.7436, 0.3598, 0.7042], ["O", 0.9877, 0.7432, 0.9093], ["Sc", 0.098, 0.924, 0.9331], ["Sc", 0.1158, 0.2652, 0.8216], ["Sc", 0.841, 0.0115, 0.7931], ["O", 0.6482, 0.3221, 0.9615], ["O", 0.6374, 0.3081, 0.6134], ["Sc", 0.9442, 0.3564, 0.8825], ["O", 0.9636, 0.459, 0.9641], ["O", 0.5966, 0.7457, 0.7575], ["O", 0.6367, 0.8184, 0.6111], ["O", 0.7627, 0.0442, 0.7567], ["O", 0.8483, 0.138, 0.6155], ["O", 0.813, 0.6217, 0.9602], ["O", 0.8677, 0.4442, 0.9132], ["O", 0.8089, 0.9956, 0.878], ["O", 0.1559, 0.8391, 0.615], ["Nb", 0.8045, 0.5007, 0.7994], ["O", 0.9884, 0.2064, 0.7872], ["Nb", 0.7007, 0.4824, 0.6879], ["O", 0.1436, 0.306, 0.9611], ["O", 0.5933, 0.8891, 0.9176], ["Nb", 0.9079, 0.6462, 0.8751], ["Nb", 0.1679, 0.5922, 0.779], ["O", 0.4269, 0.0831, 0.8173], ["Sc", 0.6341, 0.3095, 0.8862], ["O", 0.35, 0.0095, 0.6545], ["Nb", 0.9807, 0.0052, 0.8652], ["Nb", 0.6763, 0.6812, 0.6309], ["Sc", 0.8096, 0.2887, 0.9426], ["Nb", 0.7477, 0.7306, 0.75], ["O", 0.2863, 0.3428, 0.8995], ["O", 0.8273, 0.8856, 0.7169], ["O", 0.5221, 0.9729, 0.8703], ["Sc", 0.0043, 0.156, 0.9407], ["O", 0.0834, 0.1122, 0.6622], ["O", 0.3261, 0.7541, 0.7679], ["O", 0.9294, 0.8177, 0.8603], ["O", 0.287, 0.2879, 0.8077], ["O", 0.0007, 0.3233, 0.6583], ["O", 0.0147, 0.9973, 0.9609], ["Nb", 0.0274, 0.2064, 0.6352], ["Sc", 0.4284, 0.2859, 0.8283], ["O", 0.3535, 0.1815, 0.9659], ["O", 0.3404, 0.6087, 0.8759], ["Nb", 0.7554, 0.013, 0.7168], ["O", 0.1664, 0.3338, 0.6133], ["O", 0.8418, 0.5716, 0.8338], ["Sc", 0.1956, 0.5789, 0.848], ["O", 0.0602, 0.0467, 0.9045], ["O", 0.3772, 0.6923, 0.9609], ["O", 0.0178, 0.8375, 0.6594], ["O", 0.5277, 0.5333, 0.6127], ["O", 0.1729, 0.7019, 0.6587], ["Nb", 0.6037, 0.1554, 0.7955], ["O", 0.8766, 0.8723, 0.7718], ["Nb", 0.5192, 0.1917, 0.6407], ["O", 0.6473, 0.6028, 0.6653], ["O", 0.7262, 0.5278, 0.8849], ["O", 0.0985, 0.4604, 0.7524], ["Nb", 0.5374, 0.7324, 0.9423]]}, "definitions": "The barrier for holes is the channel's valence edge less the insulator's, and that for electrons is the insulator's conduction edge less the channel's. By our own rule, the glass's valence edge passes over one filled level for every 20 anions, which in oxides usually puts it 0.2 to 0.7 eV under the highest, and with nitrogen can put it further. Its conduction edge passes over up to as many empty levels that are spread over fewer than ten atoms.", "run_times": ["r²SCAN and HSE06 on the channel's crystal (4 atoms): 11 s on 16 vCPUs (Intel Xeon).", "melt, quench and vibrations of the glass with PET-MAD, 6 runs (102 atoms): 2,188 to 2,890 s each on 4 vCPUs (AMD EPYC).", "r²SCAN relaxation of the glass in the DFT code, 6 runs (102 atoms): 242 to 482 s each on 16 vCPUs (AMD EPYC).", "levels of the glass in the DFT code, once with HSE06 and twice with dielectric-dependent PBE0, 6 runs (102 atoms): 262 to 445 s each on 16 vCPUs (AMD EPYC, Intel Xeon).", "melt and quench of the insulator on the channel with PET-MAD, 10 runs (285 atoms): 1,416 to 2,450 s each on 16 vCPUs (AMD EPYC).", "r²SCAN relaxation of the stack in the DFT code, 10 runs (375 atoms): 530 to 1,144 s each on 16 vCPUs (AMD EPYC, Intel Xeon)."]}